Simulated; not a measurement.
{"formula": "RhPt6In", "space_group": "C2/m", "property": "magnetic ground state among collinear orders", "method": {"name": "r²SCAN", "program": "dft", "known_error": "On metals with no moment on V to Ni or in an f shell in our tests, it told rightly whether a magnet has a net moment or is an antiferromagnet in 4 of 7, gave moments to 7 of 18 that have no magnetic order, and made weak magnets' moments several times too large. Its competing phases and elements may have used any of our builds. Put on one zero, their energies agreed within 0.13 meV per atom in nine of ten, but about one magnetic run in fifty ended in another state."}, "notes": ["The moments are spins alone, and a site's is that within a sphere whose radius is about 0.4 of its atom's shortest bond.", "A label such as Pt1 counts that element's sites, in the structure's order.", "The values with spin–orbit coupling rest on a further run, with no atom moved and the spins started along c. All the others leave it out.", "The magnetic orders were compared without spin–orbit coupling, which is strong on Rh, and can change which is lowest.", "r²SCAN can give a metal moments that are too large, or that the real one lacks, and can choose the wrong order."], "caution": "Some of these results are doubtful; see the notes after them.", "structure": {"cell": {"a": 8.881, "b": 3.963, "c": 7.932, "beta": 116.49}, "sites": [["Rh", "2a", 0, 0, 0], ["Pt", "4i", 0.2476, 0, 0.3696], ["Pt", "4i", 0.2493, 0, 0.8777], ["Pt", "4i", 0.4989, 0, 0.757], ["In", "2c", 0, 0, 0.5]], "relaxed_in": "r²SCAN", "starting_structure": "a calculated one from the Alexandria database"}, "values": {"magnetic_order": "ferromagnetic", "kind_of_order_is_decided_in_this_method": true, "net_moment_μB_per_formula_unit": 1.88, "magnetisation_T": 0.18, "site_moments_μB": {"Rh": 0.85, "Pt1": 0.15, "Pt2": 0.21, "Pt3": 0.19}, "spin_polarisation_at_fermi_level_percent": -12, "with_spin_orbit": {"sizes_of_spin_moments_μB": {"Rh": 0.63, "Pt": 0.11}, "net_spin_moment_μB_per_formula_unit": 1.21}, "without_it_on_the_same_k_points": {"sizes_of_spin_moments_μB": {"Rh": 0.75, "Pt": 0.14}, "net_spin_moment_μB_per_formula_unit": 1.5}, "list_of_orders": [{"order": "parallel spins", "energy_meV_per_magnetic_atom": 0}, {"order": "spins opposed in none of the Rh–Rh pairs at 3.96 Å, none at 4.86 Å and 1/4 at 7.42 Å", "energy_meV_per_magnetic_atom": 7.9}, {"order": "spins opposed in none of the Rh–Rh pairs at 3.96 Å, none at 4.86 Å and half at 7.42 Å", "energy_meV_per_magnetic_atom": 17.7}, {"order": "spins opposed in none of the Rh–Rh pairs at 3.96 Å, all at 4.86 Å and half at 7.42 Å (0.5 μB on Rh)", "energy_meV_per_magnetic_atom": 30}, {"order": "spins opposed in all of the Rh–Rh pairs at 3.96 Å, half at 4.86 Å and half at 7.42 Å (0.5 μB on Rh)", "energy_meV_per_magnetic_atom": 41}]}, "ground_state": {"method": "r²SCAN", "program": "dft", "energy_above_hull_meV_per_atom": 49}, "notes_on_the_results": {"notes": ["By their coarse meshes of k-points, the list's energies can be several meV off.", "The polarisation is averaged over about 0.1 eV, and is negative since it favours the minority spin.", "This is the lowest state found from eight collinear starts. The list's distances and energies, per Rh, are from rougher runs with fewer k-points, on the structure relaxed from parallel spins. With the full k-points, and relaxed only where that promised a gain, the best other state of short period (spins opposed in none of the pairs at 3.96 Å, none at 4.86 Å and half at 7.42 Å) lies 17.7 meV per Rh higher. An order that turns over less often, as with two layers up and two down, or unevenly, as with one spin in four, lies closer to parallel spins, at +6.7 meV per Rh with the full k-points, but isn't counted as the best other state. The list leaves out further states, from +41 up."]}}